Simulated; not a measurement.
{"material": "amorphous Ge₀.₆Si₀.₄O₂ on Si", "family": "amorphous insulators on silicon, germanium and other cubic channels", "design": {"channel": "Si", "host": "Ge", "guest": "Si", "share": 0.4, "nitrogen": 0}, "what": "one periodic stack of amorphous Ge₀.₆Si₀.₄O₂ and Si(001), with two interfaces", "formula": "Ge25O100Si105", "method": "A stack is periodic, with two abrupt interfaces on Si(001), and has no native oxide, interlayer, hydrogen or fixed charge. The insulator has just enough extra anions to take the electrons of the faces' cut bonds. The insulator was melted and quenched between the faces by the learned potential PET-MAD, with every mass set to 25 u, under restraints that keep the channel whole, its back bonds free of anions, the anions apart and the film unpolarised. Then r²SCAN relaxed it for up to about eight steps at one k-point, with the channel's inner planes held, and lined up the two sides by the potentials at their atoms. The insulator's edges are medians over 6 cells of the glass alone, which PET-MAD quenched and r²SCAN relaxed. They are from PBE0 with 1/ε∞ of exact exchange, in one snapshot of PET-MAD's zero-point and 300 K vibrations. The channel's edges are HSE06's at r²SCAN's lattice, with the valence edge raised as spin–orbit coupling raises r²SCAN's. The code is our DFT code, but for the channel's lattice and spin–orbit shift and the glass's ε∞, which are VASP's.", "check_against_measurements": {"summary": "This method failed its check, against internal photoemission from one group on 12 channels and photoemission from seven groups on silicon. Between channels, a change in the insulator's conduction edge over the channel's valence edge was 0.68 eV off (root mean square), where 0.5 was allowed and predicting no change gives 0.70. A change of insulator was 0.69 eV off for electrons, against 0.64, and 0.87 for holes, against 0.92. Without silica, both were about twice as far off as predicting no change. Against internal photoemission, the conduction edges of insulators other than silica lay 0.5 eV too low on silicon, on average, and 0.5 eV too high on germanium. Barriers for holes were 0.7 eV too high on average, and Al₂O₃'s and HfO₂'s on silicon 0.9 to 2.3 eV too high. Nine of the alloy channels weren't compared, SiGe among them. The channel's gap, which the barrier for electrons subtracts, is unchecked, as are the density, the permittivity and the bonds.", "properties": {}}, "caveats": ["The potential feels no long-range field, and it sets where the ions near the interface end up, and so the interface's dipole. Melting eight pairs again in r²SCAN moved their mean barriers by up to 0.7 eV, and the standard errors leave that out.", "A stack has a gap if r²SCAN gives it over 0.3 eV at its one k-point. The others are averaged in, and the mean is unsound if they are the majority.", "By our own rule, a cell is partly crystallised if its cations' strongest Bragg peak is over half a perfect crystal's. Glassy ones have 0.15 to 0.4 of it, and some lie between.", "The hybrid's gaps of these glasses can miss those of real films by about 2 eV either way. Silica's is 9.9 eV against a measured 8.9 (Afanas'ev and Stesmans, 2000)."], "this_stack": {"electron_barrier_ev": null, "hole_barrier_ev": null, "r2scan_gap_at_one_k_point_ev": 0.085}, "mean_of_all_stacks": {"electron_barrier_ev": null, "hole_barrier_ev": null, "percent_with_a_gap": 0.0}, "partly_crystallised": false, "strongest_bragg_peak_of_the_cations": 0.271, "mean_atom_of_the_channel_faces": {"bonds_to_insulator_anions": 2.188, "bonds_to_insulator_cations": 0.0, "bonds_along_the_face": 0.0, "share_with_under_four_bonds": 0.0}, "largest_force_left_ev_angstrom": 0.048, "quench_ps": 14.4, "structure_from_learned_potential": {"lattice_angstrom": [[10.88, 0.0, 0.0], [0.0, 10.88, 0.0], [0.0, 0.0, 31.707]], "sites_fractional": [["Si", 0.9357, 0.9914, 0.4344], ["Si", 0.269, 0.2731, 0.4321], ["Si", 0.0316, 0.5284, 0.4292], ["Si", 0.2359, 0.7368, 0.4283], ["Si", 0.5407, 0.0161, 0.4353], ["Si", 0.7345, 0.234, 0.4296], ["Si", 0.4835, 0.473, 0.4354], ["Si", 0.755, 0.76, 0.4239], ["Si", 0.1308, 0.378, 0.3872], ["Si", 0.3811, 0.1219, 0.3933], ["Si", 0.1354, 0.8746, 0.3847], ["Si", 0.3841, 0.6228, 0.391], ["Si", 0.622, 0.3745, 0.3885], ["Si", 0.8663, 0.1287, 0.3843], ["Si", 0.6249, 0.88, 0.3835], ["Si", 0.8775, 0.6215, 0.3863], ["Si", 0.0025, 0.2521, 0.3447], ["Si", 0.2582, 0.0051, 0.3444], ["Si", 0.9988, 0.7513, 0.3434], ["Si", 0.2553, 0.5041, 0.3444], ["Si", 0.4989, 0.2471, 0.3454], ["Si", 0.7489, 0.0017, 0.341], ["Si", 0.498, 0.7494, 0.3444], ["Si", 0.7492, 0.4972, 0.3445], ["Si", 0.125, 0.125, 0.3002], ["Si", 0.375, 0.375, 0.3002], ["Si", 0.125, 0.625, 0.3002], ["Si", 0.375, 0.875, 0.3002], ["Si", 0.625, 0.125, 0.3002], ["Si", 0.875, 0.375, 0.3002], ["Si", 0.625, 0.625, 0.3002], ["Si", 0.875, 0.875, 0.3002], ["Si", 0.0, 0.0, 0.2573], ["Si", 0.25, 0.25, 0.2573], ["Si", 0.0, 0.5, 0.2573], ["Si", 0.25, 0.75, 0.2573], ["Si", 0.5, 0.0, 0.2573], ["Si", 0.75, 0.25, 0.2573], ["Si", 0.5, 0.5, 0.2573], ["Si", 0.75, 0.75, 0.2573], ["Si", 0.125, 0.375, 0.2145], ["Si", 0.375, 0.125, 0.2145], ["Si", 0.125, 0.875, 0.2145], ["Si", 0.375, 0.625, 0.2145], ["Si", 0.625, 0.375, 0.2145], ["Si", 0.875, 0.125, 0.2145], ["Si", 0.625, 0.875, 0.2145], ["Si", 0.875, 0.625, 0.2145], ["Si", 0.0, 0.25, 0.1716], ["Si", 0.25, 0.0, 0.1716], ["Si", 0.0, 0.75, 0.1716], ["Si", 0.25, 0.5, 0.1716], ["Si", 0.5, 0.25, 0.1716], ["Si", 0.75, 0.0, 0.1716], ["Si", 0.5, 0.75, 0.1716], ["Si", 0.75, 0.5, 0.1716], ["Si", 0.125, 0.125, 0.1287], ["Si", 0.375, 0.375, 0.1287], ["Si", 0.125, 0.625, 0.1287], ["Si", 0.375, 0.875, 0.1287], ["Si", 0.625, 0.125, 0.1287], ["Si", 0.875, 0.375, 0.1287], ["Si", 0.625, 0.625, 0.1287], ["Si", 0.875, 0.875, 0.1287], ["Si", 0.996, 0.0019, 0.0853], ["Si", 0.2525, 0.2502, 0.0835], ["Si", 0.0093, 0.4944, 0.0878], ["Si", 0.2409, 0.7507, 0.0861], ["Si", 0.497, 0.0064, 0.0857], ["Si", 0.7392, 0.2574, 0.0864], ["Si", 0.4955, 0.4995, 0.0845], ["Si", 0.7522, 0.7495, 0.0868], ["Si", 0.1352, 0.3844, 0.0413], ["Si", 0.3816, 0.1321, 0.0385], ["Si", 0.1138, 0.8718, 0.0417], ["Si", 0.3521, 0.6128, 0.0445], ["Si", 0.6121, 0.3713, 0.0395], ["Si", 0.8643, 0.1298, 0.0464], ["Si", 0.6242, 0.8753, 0.0464], ["Si", 0.8856, 0.6225, 0.0486], ["Si", 0.973, 0.2783, 0.0076], ["Si", 0.2687, 0.973, 0.0036], ["Si", 0.0087, 0.7221, 0.997], ["Si", 0.2322, 0.5368, 0.9766], ["Si", 0.5282, 0.2197, 0.977], ["Si", 0.7288, 0.0154, 0.0023], ["Si", 0.469, 0.765, 0.0121], ["Si", 0.7728, 0.4881, 0.0074], ["O", 0.4652, 0.873, 0.7123], ["O", 0.3522, 0.4246, 0.7058], ["O", 0.2731, 0.5167, 0.5472], ["O", 0.0092, 0.2037, 0.9653], ["O", 0.19, 0.2252, 0.4727], ["O", 0.7451, 0.5773, 0.9677], ["O", 0.239, 0.7537, 0.8315], ["O", 0.873, 0.3829, 0.9934], ["O", 0.9181, 0.2663, 0.709], ["O", 0.1955, 0.0196, 0.5287], ["O", 0.9897, 0.3187, 0.8931], ["Si", 0.2094, 0.7008, 0.6536], ["Si", 0.4732, 0.7968, 0.668], ["O", 0.3345, 0.407, 0.6225], ["O", 0.838, 0.7147, 0.6897], ["Si", 0.6095, 0.959, 0.6139], ["O", 0.0137, 0.9501, 0.7163], ["Ge", 0.1003, 0.8228, 0.8452], ["O", 0.859, 0.5692, 0.8995], ["O", 0.0784, 0.9621, 0.4233], ["O", 0.4192, 0.1982, 0.9416], ["O", 0.1002, 0.5164, 0.8623], ["O", 0.708, 0.7661, 0.9111], ["O", 0.132, 0.8655, 0.8965], ["O", 0.7632, 0.8768, 0.5124], ["Si", 0.9626, 0.19, 0.917], ["O", 0.2475, 0.2962, 0.8753], ["Ge", 0.6163, 0.6847, 0.7799], ["O", 0.3585, 0.3543, 0.7898], ["O", 0.021, 0.834, 0.5089], ["O", 0.4667, 0.8888, 0.8463], ["O", 0.9941, 0.4751, 0.6664], ["Ge", 0.4851, 0.0207, 0.8175], ["Ge", 0.6155, 0.3865, 0.9025], ["O", 0.1947, 0.0089, 0.961], ["O", 0.2666, 0.8218, 0.4697], ["O", 0.6189, 0.3323, 0.6212], ["O", 0.864, 0.5092, 0.8132], ["O", 0.1652, 0.4283, 0.9484], ["O", 0.1422, 0.832, 0.6571], ["Si", 0.9337, 0.5371, 0.5191], ["Ge", 0.2681, 0.4265, 0.7517], ["O", 0.9222, 0.048, 0.4817], ["O", 0.993, 0.197, 0.5368], ["O", 0.8026, 0.9572, 0.962], ["O", 0.4844, 0.8946, 0.6304], ["O", 0.2463, 0.5873, 0.7723], ["O", 0.5499, 0.5073, 0.4791], ["O", 0.0434, 0.6038, 0.5444], ["Si", 0.7799, 0.3196, 0.7212], ["O", 0.4383, 0.23, 0.6671], ["Ge", 0.8559, 0.5555, 0.6736], ["Ge", 0.606, 0.8801, 0.5208], ["O", 0.6234, 0.314, 0.9504], ["O", 0.473, 0.353, 0.8769], ["O", 0.6167, 0.9699, 0.8965], ["Ge", 0.1338, 0.3912, 0.8956], ["O", 0.5936, 0.9797, 0.5642], ["O", 0.182, 0.2839, 0.6727], ["Ge", 0.3261, 0.3776, 0.568], ["O", 0.8281, 0.8766, 0.7724], ["O", 0.8198, 0.1516, 0.9122], ["Si", 0.731, 0.7334, 0.652], ["Si", 0.3262, 0.3306, 0.6656], ["O", 0.0664, 0.9315, 0.8059], ["O", 0.3729, 0.3741, 0.4472], ["O", 0.4716, 0.7426, 0.8999], ["Si", 0.8026, 0.6704, 0.9324], ["Ge", 0.3682, 0.1913, 0.8878], ["O", 0.9717, 0.7278, 0.8435], ["O", 0.7276, 0.3473, 0.8655], ["O", 0.8164, 0.6211, 0.5098], ["O", 0.5676, 0.73, 0.5345], ["O", 0.1347, 0.6324, 0.4417], ["Ge", 0.7414, 0.4064, 0.8142], ["Ge", 0.9315, 0.1116, 0.61], ["O", 0.5794, 0.5397, 0.9099], ["Ge", 0.7511, 0.9196, 0.8177], ["O", 0.8623, 0.8618, 0.435], ["O", 0.1683, 0.6217, 0.614], ["Ge", 0.0512, 0.3505, 0.6962], ["O", 0.1305, 0.6461, 0.9811], ["O", 0.5931, 0.4822, 0.8083], ["Si", 0.1671, 0.69, 0.7412], ["Ge", 0.8578, 0.2791, 0.5215], ["O", 0.4648, 0.3188, 0.5499], ["Ge", 0.9848, 0.8709, 0.7621], ["O", 0.6641, 0.7823, 0.8333], ["O", 0.057, 0.0558, 0.6431], ["O", 0.3742, 0.8689, 0.9927], ["O", 0.6607, 0.706, 0.4581], ["O", 0.6458, 0.5065, 0.554], ["O", 0.3643, 0.5521, 0.8445], ["Ge", 0.95, 0.5733, 0.855], ["Si", 0.1793, 0.6248, 0.5628], ["O", 0.0505, 0.0847, 0.8983], ["Si", 0.5781, 0.8289, 0.8789], ["O", 0.0306, 0.7138, 0.7583], ["O", 0.2895, 0.0499, 0.887], ["O", 0.6701, 0.2482, 0.6972], ["O", 0.4652, 0.159, 0.8443], ["Ge", 0.6165, 0.3559, 0.5658], ["O", 0.3784, 0.032, 0.7757], ["O", 0.5176, 0.9471, 0.4803], ["O", 0.356, 0.7123, 0.6588], ["O", 0.1688, 0.6246, 0.6964], ["O", 0.2408, 0.0204, 0.6984], ["O", 0.8149, 0.2916, 0.4684], ["Si", 0.1125, 0.9659, 0.6776], ["Ge", 0.1778, 0.8651, 0.5135], ["Si", 0.1688, 0.0038, 0.9111], ["O", 0.6164, 0.1006, 0.9842], ["O", 0.2305, 0.7617, 0.5519], ["O", 0.9876, 0.4803, 0.475], ["O", 0.625, 0.0898, 0.6378], ["O", 0.9205, 0.9791, 0.5754], ["O", 0.8954, 0.4168, 0.546], ["O", 0.7581, 0.3045, 0.7725], ["Ge", 0.4487, 0.4251, 0.8282], ["O", 0.5949, 0.7127, 0.6726], ["Ge", 0.3354, 0.942, 0.7334], ["O", 0.6418, 0.0267, 0.801], ["Si", 0.3326, 0.6606, 0.812], ["O", 0.7202, 0.2396, 0.5474], ["O", 0.2196, 0.2586, 0.5623], ["Ge", 0.6504, 0.6095, 0.5079], ["Si", 0.5865, 0.2253, 0.6547], ["Si", 0.4802, 0.63, 0.9323], ["O", 0.3476, 0.5703, 0.9444], ["O", 0.9184, 0.7405, 0.9562], ["Ge", 0.9046, 0.9379, 0.5233], ["O", 0.6375, 0.1285, 0.4463], ["O", 0.1139, 0.3889, 0.747], ["O", 0.7234, 0.8646, 0.6275], ["O", 0.7727, 0.6034, 0.6281], ["Ge", 0.1495, 0.1732, 0.5226], ["O", 0.5357, 0.6856, 0.9755], ["O", 0.2441, 0.8134, 0.7472], ["O", 0.7741, 0.4663, 0.7107], ["O", 0.4537, 0.7006, 0.7871], ["Ge", 0.7707, 0.9969, 0.9091], ["O", 0.845, 0.9533, 0.8612]]}, "structure_after_r2scan": {"lattice_angstrom": [[10.88, 0.0, 0.0], [0.0, 10.88, 0.0], [0.0, 0.0, 31.707]], "sites_fractional": [["Si", 0.9403, 0.9918, 0.4318], ["Si", 0.2714, 0.2748, 0.4307], ["Si", 0.0342, 0.5298, 0.428], ["Si", 0.2393, 0.7361, 0.4247], ["Si", 0.5437, 0.0178, 0.4338], ["Si", 0.7389, 0.2334, 0.428], ["Si", 0.4865, 0.4729, 0.4337], ["Si", 0.7574, 0.7618, 0.4223], ["Si", 0.132, 0.3787, 0.3865], ["Si", 0.3824, 0.1213, 0.3932], ["Si", 0.1386, 0.8736, 0.3819], ["Si", 0.3879, 0.6217, 0.3898], ["Si", 0.6251, 0.3744, 0.3881], ["Si", 0.8693, 0.1303, 0.3828], ["Si", 0.6251, 0.8806, 0.3828], ["Si", 0.8788, 0.6209, 0.386], ["Si", 0.0045, 0.2535, 0.3438], ["Si", 0.2599, 0.0067, 0.3434], ["Si", 0.9994, 0.7512, 0.3428], ["Si", 0.2562, 0.5047, 0.3438], ["Si", 0.5001, 0.2472, 0.3452], ["Si", 0.7499, 0.0021, 0.3406], ["Si", 0.4994, 0.7501, 0.3435], ["Si", 0.7503, 0.498, 0.344], ["Si", 0.125, 0.125, 0.3002], ["Si", 0.375, 0.375, 0.3002], ["Si", 0.125, 0.625, 0.3002], ["Si", 0.375, 0.875, 0.3002], ["Si", 0.625, 0.125, 0.3002], ["Si", 0.875, 0.375, 0.3002], ["Si", 0.625, 0.625, 0.3002], ["Si", 0.875, 0.875, 0.3002], ["Si", 0.0, 0.0, 0.2573], ["Si", 0.25, 0.25, 0.2573], ["Si", 0.0, 0.5, 0.2573], ["Si", 0.25, 0.75, 0.2573], ["Si", 0.5, 0.0, 0.2573], ["Si", 0.75, 0.25, 0.2573], ["Si", 0.5, 0.5, 0.2573], ["Si", 0.75, 0.75, 0.2573], ["Si", 0.125, 0.375, 0.2145], ["Si", 0.375, 0.125, 0.2145], ["Si", 0.125, 0.875, 0.2145], ["Si", 0.375, 0.625, 0.2145], ["Si", 0.625, 0.375, 0.2145], ["Si", 0.875, 0.125, 0.2145], ["Si", 0.625, 0.875, 0.2145], ["Si", 0.875, 0.625, 0.2145], ["Si", 0.0, 0.25, 0.1716], ["Si", 0.25, 0.0, 0.1716], ["Si", 0.0, 0.75, 0.1716], ["Si", 0.25, 0.5, 0.1716], ["Si", 0.5, 0.25, 0.1716], ["Si", 0.75, 0.0, 0.1716], ["Si", 0.5, 0.75, 0.1716], ["Si", 0.75, 0.5, 0.1716], ["Si", 0.125, 0.125, 0.1287], ["Si", 0.375, 0.375, 0.1287], ["Si", 0.125, 0.625, 0.1287], ["Si", 0.375, 0.875, 0.1287], ["Si", 0.625, 0.125, 0.1287], ["Si", 0.875, 0.375, 0.1287], ["Si", 0.625, 0.625, 0.1287], ["Si", 0.875, 0.875, 0.1287], ["Si", 0.9969, 0.0018, 0.0851], ["Si", 0.2604, 0.2437, 0.0838], ["Si", 0.0061, 0.4989, 0.0883], ["Si", 0.2395, 0.749, 0.0847], ["Si", 0.4984, 0.005, 0.0852], ["Si", 0.7392, 0.2579, 0.0857], ["Si", 0.4953, 0.4968, 0.0829], ["Si", 0.753, 0.7493, 0.0862], ["Si", 0.1239, 0.3681, 0.0474], ["Si", 0.386, 0.1299, 0.0362], ["Si", 0.1144, 0.8739, 0.0404], ["Si", 0.3499, 0.609, 0.0421], ["Si", 0.6157, 0.3737, 0.0367], ["Si", 0.8633, 0.128, 0.0461], ["Si", 0.6248, 0.8739, 0.0451], ["Si", 0.8863, 0.6245, 0.0468], ["Si", 0.9698, 0.2763, 0.007], ["Si", 0.2721, 0.9723, 0.0033], ["Si", 0.0124, 0.7253, 0.9965], ["Si", 0.2459, 0.555, 0.9743], ["Si", 0.5348, 0.2273, 0.9792], ["Si", 0.7293, 0.0166, 0.0012], ["Si", 0.4696, 0.7648, 0.0104], ["Si", 0.7769, 0.489, 0.0057], ["O", 0.4783, 0.8782, 0.7086], ["O", 0.3597, 0.433, 0.7034], ["O", 0.2734, 0.5121, 0.5451], ["O", 0.0162, 0.2035, 0.9654], ["O", 0.1883, 0.2284, 0.4709], ["O", 0.7494, 0.576, 0.9647], ["O", 0.2513, 0.7646, 0.828], ["O", 0.8774, 0.3843, 0.9904], ["O", 0.9287, 0.2737, 0.7082], ["O", 0.2011, 0.0169, 0.5242], ["O", 0.0025, 0.3279, 0.8952], ["Si", 0.2232, 0.7037, 0.652], ["Si", 0.4862, 0.7973, 0.6655], ["O", 0.34, 0.4046, 0.6203], ["O", 0.8524, 0.7208, 0.6871], ["Si", 0.6184, 0.963, 0.612], ["O", 0.0283, 0.9546, 0.7139], ["Ge", 0.1127, 0.8308, 0.8437], ["O", 0.8634, 0.5787, 0.8968], ["O", 0.0823, 0.962, 0.4201], ["O", 0.4274, 0.2108, 0.9414], ["O", 0.1134, 0.5251, 0.866], ["O", 0.7133, 0.771, 0.9098], ["O", 0.1437, 0.8734, 0.8947], ["O", 0.7716, 0.881, 0.5111], ["Si", 0.9738, 0.1959, 0.9166], ["O", 0.2583, 0.3059, 0.8757], ["Ge", 0.6308, 0.6889, 0.7796], ["O", 0.375, 0.3654, 0.7876], ["O", 0.0292, 0.8277, 0.5025], ["O", 0.4798, 0.8933, 0.8432], ["O", 0.0069, 0.4802, 0.6648], ["Ge", 0.4975, 0.0284, 0.8165], ["Ge", 0.626, 0.3919, 0.9025], ["O", 0.202, 0.013, 0.9601], ["O", 0.2753, 0.8206, 0.466], ["O", 0.6252, 0.3334, 0.6194], ["O", 0.8825, 0.5117, 0.8127], ["O", 0.1828, 0.4316, 0.9523], ["O", 0.1609, 0.8375, 0.6545], ["Si", 0.9378, 0.5377, 0.5185], ["Ge", 0.2807, 0.4359, 0.7505], ["O", 0.9337, 0.0469, 0.4797], ["O", 0.9962, 0.1952, 0.5361], ["O", 0.8082, 0.9627, 0.9606], ["O", 0.4956, 0.8913, 0.6267], ["O", 0.2596, 0.5962, 0.7704], ["O", 0.5534, 0.5104, 0.4773], ["O", 0.0459, 0.6049, 0.5447], ["Si", 0.7901, 0.3271, 0.7197], ["O", 0.4478, 0.2356, 0.6672], ["Ge", 0.8691, 0.5615, 0.6713], ["Ge", 0.6143, 0.8835, 0.5192], ["O", 0.6352, 0.3164, 0.949], ["O", 0.485, 0.3577, 0.8751], ["O", 0.6289, 0.9776, 0.8928], ["Ge", 0.1475, 0.3983, 0.8991], ["O", 0.6058, 0.9854, 0.5624], ["O", 0.1909, 0.2868, 0.6724], ["Ge", 0.3294, 0.3742, 0.566], ["O", 0.8416, 0.8882, 0.7709], ["O", 0.8314, 0.159, 0.9095], ["Si", 0.7455, 0.7396, 0.6496], ["Si", 0.3345, 0.3343, 0.6646], ["O", 0.0795, 0.9388, 0.804], ["O", 0.3753, 0.3749, 0.4464], ["O", 0.481, 0.7502, 0.8967], ["Si", 0.807, 0.6747, 0.9316], ["Ge", 0.3794, 0.1996, 0.8881], ["O", 0.9878, 0.7314, 0.8406], ["O", 0.7368, 0.3537, 0.8643], ["O", 0.8201, 0.6207, 0.5089], ["O", 0.5761, 0.7343, 0.5341], ["O", 0.1367, 0.6347, 0.4395], ["Ge", 0.7547, 0.4149, 0.8139], ["Ge", 0.9378, 0.0936, 0.6078], ["O", 0.5845, 0.5456, 0.9064], ["Ge", 0.7638, 0.9275, 0.8168], ["O", 0.8651, 0.8635, 0.4328], ["O", 0.1809, 0.6256, 0.6124], ["Ge", 0.0624, 0.357, 0.696], ["O", 0.1336, 0.6534, 0.9772], ["O", 0.6065, 0.4921, 0.8073], ["Si", 0.1798, 0.6976, 0.7395], ["Ge", 0.8621, 0.279, 0.5202], ["O", 0.4693, 0.3179, 0.548], ["Ge", 0.9979, 0.8787, 0.7605], ["O", 0.6777, 0.789, 0.8317], ["O", 0.0708, 0.0579, 0.6404], ["O", 0.3745, 0.8662, 0.99], ["O", 0.6651, 0.7116, 0.4579], ["O", 0.6481, 0.5082, 0.5525], ["O", 0.3763, 0.5614, 0.8427], ["Ge", 0.9644, 0.5792, 0.8553], ["Si", 0.1845, 0.6241, 0.561], ["O", 0.0625, 0.093, 0.8968], ["Si", 0.5904, 0.835, 0.8774], ["O", 0.0429, 0.722, 0.7559], ["O", 0.3002, 0.0581, 0.8861], ["O", 0.6829, 0.2531, 0.6952], ["O", 0.4711, 0.1655, 0.8427], ["Ge", 0.6203, 0.3572, 0.5641], ["O", 0.3961, 0.0374, 0.7727], ["O", 0.5228, 0.9496, 0.4794], ["O", 0.3703, 0.7103, 0.6573], ["O", 0.1799, 0.6307, 0.6948], ["O", 0.2558, 0.0267, 0.6958], ["O", 0.8201, 0.2914, 0.4669], ["Si", 0.1281, 0.9704, 0.6754], ["Ge", 0.1848, 0.8616, 0.5094], ["Si", 0.18, 0.0113, 0.9103], ["O", 0.6221, 0.1034, 0.9811], ["O", 0.2371, 0.7585, 0.5479], ["O", 0.9929, 0.4824, 0.4744], ["O", 0.6272, 0.0916, 0.6374], ["O", 0.9527, 0.9648, 0.572], ["O", 0.9007, 0.416, 0.5449], ["O", 0.7665, 0.3165, 0.7708], ["Ge", 0.4617, 0.4342, 0.8276], ["O", 0.6099, 0.7164, 0.67], ["Ge", 0.3506, 0.9481, 0.7309], ["O", 0.6545, 0.0339, 0.7995], ["Si", 0.3467, 0.6705, 0.8104], ["O", 0.7229, 0.2412, 0.5453], ["O", 0.2262, 0.2526, 0.56], ["Ge", 0.6539, 0.612, 0.5065], ["Si", 0.5949, 0.2291, 0.6539], ["Si", 0.4876, 0.6379, 0.9291], ["O", 0.3507, 0.585, 0.9383], ["O", 0.9219, 0.7446, 0.9553], ["Ge", 0.9174, 0.9327, 0.5199], ["O", 0.6423, 0.1281, 0.4448], ["O", 0.1261, 0.3984, 0.7461], ["O", 0.736, 0.8719, 0.6256], ["O", 0.7886, 0.6109, 0.6252], ["Ge", 0.1518, 0.1701, 0.5203], ["O", 0.5395, 0.6889, 0.9732], ["O", 0.2577, 0.8206, 0.744], ["O", 0.7847, 0.4727, 0.7073], ["O", 0.467, 0.7068, 0.7844], ["Ge", 0.7809, 0.0055, 0.9082], ["O", 0.8569, 0.9575, 0.8606]]}, "definitions": "The barrier for holes is the channel's valence edge less the insulator's, and that for electrons is the insulator's conduction edge less the channel's. By our own rule, the glass's valence edge passes over one filled level for every 20 anions, which in oxides usually puts it 0.2 to 0.7 eV under the highest, and with nitrogen can put it further. Its conduction edge passes over up to as many empty levels that are spread over fewer than ten atoms.", "notes_on_the_results": {"why_null": "Most of this design's stacks have no gap, so charge can cross their interfaces and pin the line-up. The mean barriers are left null, as are those of each stack with no gap."}, "run_times": ["r²SCAN and HSE06 on the channel's crystal in our DFT code (8 atoms): 26 s on 16 vCPUs (Intel Xeon).", "melt, quench and vibrations of the glass with PET-MAD, 6 runs (114 atoms): 2,387 to 2,602 s each on 4 vCPUs (AMD EPYC).", "r²SCAN relaxation of the glass in our DFT code, 6 runs (114 atoms): 89 to 183 s each on 16 vCPUs (AMD EPYC).", "levels of the glass in our DFT code, once with HSE06 and twice with dielectric-dependent PBE0, 6 runs (114 atoms): 333 to 648 s each on 16 vCPUs (AMD EPYC, Intel Xeon).", "melt and quench of the insulator on the channel with PET-MAD, 10 runs (230 atoms): 925 to 3,990 s each on 16 vCPUs (AMD EPYC).", "r²SCAN relaxation of the stack in our DFT code, 10 runs (230 atoms): 112 to 563 s each on 16 vCPUs (AMD EPYC, Intel Xeon)."]}